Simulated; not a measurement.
{"formula": "SrCu3S3", "space_group": "P6_3/m", "property": "orbital make-up of the electronic states", "method": {"name": "r²SCAN, with Löwdin's projections of the states", "program": "our DFT code", "known_error": "In our tests on 61 crystals, our DFT code and VASP agreed within 0.05 eV on a centre and 1 point on a share nine times in ten, but another choice of orbitals often changes a share by 10 to 60% of itself, and typically moves a centre by 0.1 eV, or by 0.3 for an early metal's d and 0.7 for a metal's p."}, "notes": ["Our DFT code projects the states on free atoms' orbitals, made orthogonal by Löwdin's method, and our own script averages over energy, so counts and shares are approximate.", "A shell's centre is the mean energy of the middle 80% of its filled states, over all its element's atoms, and its marks are the means around their 10% and 90% points. Its count includes its share of the bonds, so a formally empty shell has one too.", "Energies are from the Fermi level, and states are counted down to −12 eV, or −17 for S 3p. A shell may have gaps between its marks, so its centre is a mean and needn't be a level. Weight in a distant band can pull a mark far out, and the centre too.", "Densities of states are of both spins, and are converged to about 5%, except beside narrow peaks and in dips. Those at the Fermi level are averaged over about 0.1 eV, so beside a steep edge they take in its tail.", "The rest of the states lies in shells that aren't named, such as most elements' outer s, or in no orbital, as between the atoms. Most metals' empty p shells aren't projected on, so their neighbours' counts and shares take in part of that weight.", "The empty d shell of Sr is projected on for the shares, and not for the counts.", "The d shell of Sr is wide enough to take in part of the neighbours' states, so its weight at the Fermi level can be too high."], "values": {"filled_shells": {"Cu 3d": {"electrons_per_atom": 9.7, "centre_eV": -2.13, "lower_mark_eV": -4.0, "upper_mark_eV": -0.9}, "S 3p": {"electrons_per_atom": 5.1, "centre_eV": -3.51, "lower_mark_eV": -5.3, "upper_mark_eV": -0.7}}, "states_at_the_fermi_level_per_eV_per_atom": 0.34, "mean_states_per_eV_per_atom_in_ranges_from_the_fermi_level": {"−1.5 to 0 eV": 0.96, "−0.3 to 0 eV": 0.42, "0 to 0.3 eV": 0.35, "0 to 1.5 eV": 0.095}, "shares_at_the_fermi_level_percent": {"Cu 3d": 48, "S 3p": 45, "Sr 4d": 3, "the rest": 4}, "states_at_the_fermi_level_per_eV_per_atom_of_its_element": {"Sr 4d": 0.067, "Cu 3d": 0.38, "S 3p": 0.36}}, "structure": {"cell": {"a": 9.524, "c": 3.764}, "sites": [["Sr", "2c", "1/3", "2/3", 0.25], ["Cu", "6h", 0.3199, 0.0234, 0.25], ["S", "6h", 0.3988, 0.2838, 0.25]], "relaxed_in": "r²SCAN", "starting_structure": "a calculated one from the Alexandria database"}, "ground_state": {"method": "r²SCAN", "program": "our DFT code", "energy_above_hull_meV_per_atom": 45, "magnetic_order": "none"}, "notes_on_the_results": {"notes": ["Within 1.5 eV of the Fermi level the density of states, per eV and atom and averaged over about 0.1 eV, is highest (1.62) at the lower end of that range. Within 1.5 eV of the Fermi level it is lowest (0.000) at the upper end of that range."]}, "run_times": {"this_property": ["Our DFT code, r²SCAN single point with density of states, 2 runs (14 atoms, 250 k-points, 1,152-point k-mesh for the density of states): 15 to 20 s each on 16 vCPUs.", "Of these, the runs added for the analysis of the shells (methods run: r²SCAN) used 5.3 vCPU-minutes.", "Of these, the runs added for the analysis of the Fermi level (methods run: r²SCAN) used 4.0 vCPU-minutes.", "A calculation may also rest on runs that weren't added for it."]}}